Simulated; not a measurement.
{"material": "rutile TiO₂ with 1 Bi for Ti and 1 Ta for Ti in 8 formula units, in the lowest arrangement found, stress-free", "wanted": "its energy against competing phases", "series": ["rutile TiO₂ with 1 M for Ti and 1 Ta for Ti in 8 formula units, in the lowest arrangement found, stress-free: M changes", "rutile TiO₂ with 1 Bi for Ti in 8 formula units, made neutral, in the lowest arrangement found, stress-free: what makes it neutral changes", "rutile TiO₂ with 1 Bi for Ti and 1 M for Ti in 8 formula units, in the lowest arrangement found, stress-free: M changes", "rutile TiO₂ with n times 1 Bi for Ti and 1 Ta for Ti, in the lowest arrangement found, stress-free: the share changes"], "method": "Plane-wave PAW DFT in VASP 6.6.1 (a patched build, r10 and r13), at 0 K and without spin, in a neutral periodic cell, Ti₆BiTaO₁₆. It has a cutoff of 600 eV, mostly the GW potentials, a correction for Pulay stress, and 16 k-points, moved a quarter of a step off Γ. The learned potential PET-MAD relaxed all 4 distinct arrangements of the added and missing atoms. It then searched for distortions from 37 shaken starts, and PBEsol relaxed its lowest 3 minima and went on from the lowest. As the cell repeats, its added Bi and Ta atoms form endless rows of sites under 4.7 Å apart. Each functional relaxed the atoms and the lattice itself, and went on downhill wherever a vibration at Γ was unstable, alone or with a strain, whose stiffness was taken from the learned potential. So only distortions with this cell's period were tried. Each other phase has its own search and relaxations, in a cell and on a k-mesh of its own. The α-PbO₂-type cell had no test of its vibrations in DFT. Since the functionals then had different forms of the α-PbO₂-type cell, r²SCAN+rVV10, PBEsol and the LDA each relaxed another functional's form too. HSE06's energies are for the r²SCAN+rVV10 structures, as PBEsol's on a fine k-mesh plus the hybrid's change from it on a coarse one.", "definitions": "A formula unit is that of the undoped host, TiO₂, with its share of any added or missing atoms. Energies have no zero-point or thermal part, and no surfaces. A cell's framework is the bonds of the cations on Ti's sites, up to 1.3 times each one's mean length. The cell counts as its phase while it keeps most of the ideal framework's bonds, gains few others, and keeps roughly its shape, so it may be tilted, distorted, or rebuilt around a dopant. Coordinations are Hoppe's effective ones.", "known_errors": ["Against measurements, where the first method is judged by marks that were set beforehand.", "The enthalpy from undoped rutile to anatase, brookite and α-PbO₂-type TiO₂, in r²SCAN+rVV10, PBEsol, the LDA and HSE06: 3 changes are off by 169%, 287%, 240% and 305% of their mean size (mark 50%); the sign is right in 0, 0, 0 and 0 of 3 (mark 100%). That misses.", "Every method here puts undoped anatase, brookite and α-PbO₂-type TiO₂ below rutile, though all three are measured to lie above it.", "In four cases, finer k-meshes moved these energies by up to 1.5 meV per formula unit (6% of that difference), and HSE06's by up to 4 meV (1% of that one).", "A doped cell is one arrangement, and not an average over them. So the arrangement, and the cell's shape, can decide the sign of a change, and of a trend with the share.", "The learned potential slightly favours polar forms. Of the first 135 cells that were searched again from another seed, two ended lower, by 1 and 4 meV per formula unit. "], "doubts": ["Some of these results are doubtful; see the notes after them."], "the anatase phase's energy over the rutile one's, in meV per formula unit": {"r²SCAN+rVV10": -27.8, "PBEsol": -76.8, "LDA": -53.6, "HSE06": -120.3, "methods_agree_on_the_sign": "yes"}, "the α-PbO₂-type phase's energy over the rutile one's, in meV per formula unit": {"r²SCAN+rVV10": -95.3, "PBEsol": -74.3, "LDA": -119.8, "HSE06": -55.2, "methods_agree_on_the_sign": "yes"}, "changes": {"from": "rutile TiO₂, stress-free", "the anatase phase's energy over the rutile one's, in meV per formula unit": {"r²SCAN+rVV10": -23.5, "PBEsol": -14.0, "LDA": -19.0, "HSE06": -29.0, "methods_agree_on_the_sign": "yes"}, "the α-PbO₂-type phase's energy over the rutile one's, in meV per formula unit": {"r²SCAN+rVV10": -68.7, "PBEsol": -51.9, "LDA": -91.3, "HSE06": -49.0, "methods_agree_on_the_sign": "yes"}}, "each_phase_in_r²SCAN+rVV10": {"rutile": {"space_group": "Cm", "a_b_c_A": [4.726, 4.726, 3.056], "volume_per_formula_unit_A3": 34.1, "mean_bond_A_and_coordination": {"Bi": [2.262, 6.0], "Ti": [1.936, 5.3], "Ta": [1.981, 5.8]}, "framework's_bonds": {"ideal": 48, "lost": 0, "new": 0}, "largest_shift_from_an_ideal_site_A": 0.33, "HSE06_gap_eV": 2.6}, "anatase": {"space_group": "P1", "a_b_c_A": [3.835, 3.779, 10.325], "volume_per_formula_unit_A3": 37.4, "mean_bond_A_and_coordination": {"Ti": [1.937, 5.6], "Bi": [2.291, 5.6], "Ta": [1.971, 5.9]}, "framework's_bonds": {"ideal": 48, "lost": 1, "new": 0}, "largest_shift_from_an_ideal_site_A": 0.7, "HSE06_gap_eV": 2.81}, "α-PbO₂-type": {"space_group": "P1", "a_b_c_A": [4.664, 5.532, 4.999], "volume_per_formula_unit_A3": 32.2, "mean_bond_A_and_coordination": {"Ti": [1.938, 5.4], "Ta": [2.039, 6.1], "Bi": [2.313, 6.3]}, "framework's_bonds": {"ideal": 48, "lost": 0, "new": 3}, "largest_shift_from_an_ideal_site_A": 0.78, "HSE06_gap_eV": 3.35}}, "notes_on_the_results": {"doubts": ["The α-PbO₂-type cell ends in another form in r²SCAN+rVV10 than in PBEsol and the LDA, so their values are for different structures, in which some distances differ by about 0.7 Å or more, even at one volume.", "The α-PbO₂-type cell is partly rebuilt, since in r²SCAN+rVV10 its framework has 3 bonds that the ideal phase lacks.", "The α-PbO₂-type cell is partly rebuilt, since in PBEsol and the LDA its framework has 4 bonds that the ideal phase lacks."]}, "run_times": ["a search with the learned potential PET-MAD, 3 runs (24 atoms): 69 to 182 s each on 16 vCPUs (AMD EPYC).", "PBEsol relaxation in VASP, 16 runs (24 atoms): 75 to 641 s each on 16 vCPUs (AMD EPYC, Intel Xeon).", "PBEsol forces on displaced atoms in VASP, 14 runs (24 atoms): 856 to 1,670 s each on 16 vCPUs (AMD EPYC, Intel Xeon).", "r²SCAN+rVV10 relaxation in VASP, 7 runs (24 atoms): 444 to 1,355 s each on 16 vCPUs (AMD EPYC).", "PBEsol permittivity and Born charges by perturbation theory in VASP, 3 runs (24 atoms): 966 to 1,400 s each on 16 vCPUs (AMD EPYC, Intel Xeon).", "r²SCAN+rVV10 forces on displaced atoms in VASP, 14 runs (24 atoms): 487 to 1,559 s each on 16 vCPUs (AMD EPYC, Intel Xeon).", "LDA relaxation in VASP, 4 runs (24 atoms): 286 to 1,236 s each on 16 vCPUs (AMD EPYC).", "LDA forces on displaced atoms in VASP, 10 runs (24 atoms): 120 to 902 s each on 16 vCPUs (AMD EPYC, Intel Xeon).", "r²SCAN+rVV10 relaxation under constant forces in VASP, 2 runs (24 atoms): 1,324 to 1,442 s each on 16 vCPUs (Intel Xeon).", "r²SCAN+rVV10 levels on a fine mesh in VASP (24 atoms): 872 s on 16 vCPUs (AMD EPYC).", "PBEsol relaxation under constant forces in VASP, 2 runs (24 atoms): 493 to 525 s each on 16 vCPUs (AMD EPYC).", "PBEsol levels on a fine mesh in VASP, 4 runs (24 atoms): 230 to 518 s each on 16 vCPUs (AMD EPYC, Intel Xeon).", "LDA permittivity and Born charges by perturbation theory in VASP (24 atoms): 2,769 s on 16 vCPUs (AMD EPYC).", "LDA relaxation under constant forces in VASP, 2 runs (24 atoms): 304 to 309 s each on 16 vCPUs (AMD EPYC).", "LDA levels on a fine mesh in VASP (24 atoms): 387 s on 16 vCPUs (AMD EPYC).", "HSE06 single point in VASP, 3 runs (24 atoms): 1,198 to 1,322 s each on 32 vCPUs (AMD EPYC, Intel Xeon).", "dielectric-dependent hybrid single point in VASP (24 atoms): 1,268 s on 32 vCPUs (Intel Xeon).", "a search with the learned potential PET-MAD (24 atoms): 97 s on 32 vCPUs (AMD EPYC)."]}